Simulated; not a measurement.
{"formula": "ScTi2Co2", "space_group": "I4/mmm", "property": "relaxed structure and formation energy", "method": {"name": "r²SCAN", "program": "dft", "known_error": "On alloys and other crystals with few anions or none in our tests, it missed measured formation enthalpies by 0.05 eV per atom and volumes by 1.5% on average. Its competing phases and elements may have used any of our builds. Put on one zero, their energies agreed within 0.13 meV per atom in nine of ten, but about one magnetic run in fifty ended in another state."}, "notes": ["A learned potential took the relaxation's first steps, and DFT finished it. No distortion of lower symmetry was looked for, except any that an order of spins or orbitals brings, so the crystal may be unstable against one.", "The hull is built from a list of measured and predicted phases of these elements, in the same method. Most of those were relaxed by a learned potential and then loosely by DFT, which in a few left the potential's cell as it was.", "In our tests the cohesive energies of 22 transition metals missed by 0.4 eV per atom on average, and a compound carries its elements' errors in proportion.", "The states at the Fermi level are averaged over about 0.1 eV.", "The formation energy is relative to hcp Sc (ferromagnetic in r²SCAN, unlike the real metal; the moments lower that metal by about 40 meV per Sc atom), ω-Ti (lower in r²SCAN than its usual form) and ferromagnetic fcc Co (lower in r²SCAN than its usual form).", "Our list of phases has no other structure of this formula, so none was compared.", "r²SCAN puts the magnetic metals Cr, Fe and Co too low in energy beside many of their compounds, so one that has been made can seem unstable, most of all where that element is among its competing phases. In our tests, the formation energies of CoSb, Co₂P, Zr₂Co, HfCo₂, FeGe, FeSi and Cr₃Si lay about 0.1 to 0.2 eV per atom above measured ones, but those of Pt's alloys with Cr or Fe (CrPt₃, FePt, FePt₃ and Fe₃Pt) lay about as far below."], "values": {"formation_energy_eV_per_atom": -0.168, "energy_above_hull_meV_per_atom": 159, "cohesive_energy_eV_per_atom": 4.74, "band_gap_eV": 0.0, "states_at_fermi_level_per_eV_per_atom": 0.58, "unenhanced_sommerfeld_coefficient_mJ_per_K2_per_mol_of_atoms": 1.36, "density_g_per_cm3": 5.44, "volume_Å3_per_atom": 15.78, "magnetic_order": "none", "dimensions_of_bonding": 3, "is_polar": false, "nearest_neighbours_Å": {"Co–Co": 2.15, "Ti–Co": 2.42, "Sc–Co": 3.07}, "neighbours": {"Sc": "8 Co at 3.07 Å and 8 Ti at 3.13 Å", "Ti": "4 Co at 2.42 Å, 4 Ti at 2.88 Å and 4 Sc at 3.13 Å [distorted cuboctahedron]", "Co": "1 Co at 2.15 Å, 4 Ti at 2.42 Å and 4 Sc at 3.07 Å"}, "lowest_mixture_of_other_formulas": [{"formula": "TiCo", "space_group": "Pm-3m", "share_of_atoms": 0.8, "formation_energy_eV_per_atom": -0.408, "structure_is_from": "the Materials Project"}, {"formula": "Sc", "share_of_atoms": 0.2}], "energy_above_that_mixture_meV_per_atom": 159}, "structure": {"cell": {"a": 4.07, "c": 9.526}, "sites": [["Sc", "2a", 0, 0, 0], ["Ti", "4d", 0, 0.5, 0.25], ["Co", "4e", 0, 0, 0.3874]], "relaxed_in": "r²SCAN", "before_relaxation": {"source": "a calculated one from the Alexandria database", "space_group": "I4/mmm", "cell": {"a": 4.071, "c": 9.671}, "sites": [["Sc", "2a", 0, 0, 0], ["Ti", "4d", 0, 0.5, 0.25], ["Co", "4e", 0, 0, 0.3868]]}}, "notes_on_the_results": {"notes": ["No lower state came from starting with parallel or opposed spins."]}, "run_times": {"relaxation_and_ground_state": ["The learned potential PET-OMat, first guess at the structure, which DFT may not use (5 atoms): 8 s on 4 vCPUs (AMD EPYC).", "r²SCAN single point, 13 runs: from 5 s (5 atoms, 576 k-points, light settings) to 31 s (10 atoms, 288 k-points, spin-polarised, light settings) on 4 vCPUs (AMD EPYC), summing to 3.3 min.", "r²SCAN single point (10 atoms, 288 k-points, spin-polarised, light settings): 10 s on 16 vCPUs (AMD EPYC).", "r²SCAN relaxation (5 atoms, 512 k-points, 5 steps): 12 s on 4 vCPUs (AMD EPYC).", "r²SCAN single point with band energies (5 atoms, 576 k-points, bands at 284 k-points): 18 s on 4 vCPUs (AMD EPYC).", "Together these used 18 vCPU-minutes."]}}